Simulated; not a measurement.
{"formula": "Na2Al2Si3O10·2H2O", "space_group": "Fdd2", "property": "surface energy and band edges", "of": {"face": "(1 0 0)", "termination": "half a plane of O, with SiOH at 1.49 Å, half a plane of O at 2.03 Å and O at 2.29 Å beneath it as cut"}, "method": {"name": "r²SCAN on a slab, with HSE06 for the band edges that are marked so", "program": "dft", "known_error": "In our tests on ten faces, ionisation energies were on average 0.4 eV off in HSE06 and 0.8 in r²SCAN, and up to 1.1 and 1.7 too low (MgO), and seven faces' affinities 0.3 and 0.4 eV off on average, and up to 0.9 and 1.2; the surface energy is untested."}, "notes": ["The band edges are the crystal's own, and leave out the face's states in the gap.", "The cut isn't flat, but goes round some atoms.", "The cut breaks 9.8 Na–O (2.36 to 2.58 Å) and 3.3 Al–O (1.75 Å) bonds per nm², besides 3.3 H···O (2.10 Å) hydrogen bonds, for the two new faces together.", "The slab is bare and stoichiometric. A learned potential (PET-OMat) chose its cut and starting positions, from which r²SCAN relaxed it, with its middle held. A reconstruction may have been missed.", "The remaining notes are on the crystal's structure and ground state.", "The gap in r²SCAN is typically 20 to 30% too narrow, by our tests."], "caution": "Some of these results are doubtful; see the notes after them.", "values": {"surface_energy_J_per_m2": 1.09, "ionisation_energy_eV": 7.38, "electron_affinity_eV": 2.11, "ionisation_energy_hse06_eV": 8.24, "electron_affinity_hse06_eV": 1.82, "gap_at_face_eV": 4.2, "filled_surface_states_above_valence_top_eV": 0.92, "empty_surface_states_below_conduction_bottom_eV": 0.15, "tensile_surface_stress_averaged_over_directions_N_per_m": 0.3, "outer_atoms_move_out_from_slab_middle_A": {"O": -0.42}}, "structure": {"cell": {"a": 18.266, "b": 18.591, "c": 6.585}, "sites": [["Na", "16b", 0.0297, 0.2193, 0], ["Al", "16b", 0.0366, 0.4054, 0.2523], ["H", "16b", 0.051, 0.3562, 0.8309], ["H", "16b", 0.1026, 0.3118, 0.6875], ["Si", "8a", 0, 0, 0.3672], ["Si", "16b", 0.0975, 0.0382, 0.9944], ["O", "16b", 0.0225, 0.4308, 0.0002], ["O", "16b", 0.0449, 0.0978, 0.8914], ["O", "16b", 0.0559, 0.3108, 0.7567], ["O", "16b", 0.0702, 0.0226, 0.2277], ["O", "16b", 0.0687, 0.3167, 0.2577], ["O", "16b", 0.0984, 0.4641, 0.3672]], "relaxed_in": "r²SCAN", "starting_structure": "a measured one from the Crystallography Open Database", "slab": {"atoms": 138, "thickness_A": 27.4, "surface_cell": {"a": 6.59, "b": 9.86, "gamma": 109.5}}}, "ground_state": {"method": "r²SCAN", "program": "dft", "energy_above_hull_meV_per_atom": 0, "magnetic_order": "none"}, "notes_on_the_results": {"notes": ["Relaxing moves Na atoms by up to 2.0 Å, so the values are of a face that has rearranged, and may no longer end as it was cut.", "The surface stress isn't converged with thickness: a thinner slab gives 0.5 N/m.", "Another cut of this face, which the learned potential puts about as low or lower, wasn't calculated to the end or failed a check.", "The remaining notes are on the crystal's structure and ground state.", "Learned potentials relaxed some other structures of this formula and put them higher, and DFT didn't calculate them, so one may still be lower."]}, "run_times": {"this_property": ["The learned potential PET-OMat, first guess at the structure, which DFT may not use (46 atoms): 18 s on 4 vCPUs (Intel Xeon).", "The learned potential PET-OMat, screening and relaxations of candidate slabs, 6 runs: from 8 s (at most 128 atoms) to 18 min (at most 200 atoms, 9 faces) on 16 vCPUs, summing to 52 min.", "r²SCAN relaxation in a fixed cell, 5 runs (6 k-points, cell with vacuum): from 53 s (92 atoms, 8 steps) to 2.5 min (138 atoms, 9 steps) on 16 vCPUs (Intel Xeon), summing to 7.1 min.", "r²SCAN single point, 17 runs: from 13 s (46 atoms, 32 k-points) to 24 min (230 atoms, 30 k-points, cell with vacuum) on 16 vCPUs, summing to 60 min.", "r²SCAN single point with band energies, 2 runs (138 atoms, 12 k-points, bands at 17 k-points, cell with vacuum): 3.3 to 5.8 min each on 16 vCPUs (Intel Xeon).", "r²SCAN single point with band energies, 2 runs (46 atoms, bands at 1 k-point): 36 s (12 k-points) and 50 s (24 k-points) on 4 vCPUs (Intel Xeon).", "HSE06 single point with band energies (46 atoms, 12 k-points, bands at 1 k-point): 35 s on 16 vCPUs (Intel Xeon).", "HSE06 single point, 2 runs (92 atoms, 4 k-points, cell with vacuum): 1.9 to 2.4 min each on 16 vCPUs (Intel Xeon).", "Together these used 35 vCPU-hours.", "These runs were for 5 cuts of its faces together."]}}